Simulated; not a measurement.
{"material": "amorphous Be₀.₇Si₀.₃O₁.₃ on GaN", "family": "amorphous insulators on GaN and silicon carbide", "design": {"channel": "GaN", "host": "Be", "guest": "Si", "share": 0.3, "nitrogen": 0}, "what": "one cell of amorphous Be₀.₇Si₀.₃O₁.₃", "formula": "Be42O78Si18", "method": "Quenched from the melt with the learned potential PET-MAD, which also gave the vibrations, and relaxed with its cell in r²SCAN (our DFT code). The gap with vibrations is from one snapshot, so its difference from the gap at rest is noisy. A gap is at Γ. It passes over one filled level for every 20 anions, and up to as many empty ones that are spread over fewer than ten atoms. The optical permittivity is from r²SCAN in VASP.", "check_against_measurements": {"summary": "Barriers for holes were compared with 18 photoemission values from three groups, mostly of simple oxides on GaN. A change of insulator within one group's values was 0.63 eV off, against 1.03 eV for predicting no change, but among the metal oxides alone it was hardly better than predicting no change. Barriers for electrons failed the same check (1.6 eV off, no better than no change), and oxynitrides, the interface's own dipole and the other properties are unchecked.", "properties": {"barrier for holes": {"bar": "missed, with an error in a change of 0.63 eV, where 0.5 was allowed and predicting no change gives 1.03", "least_change_taken_as_resolved": "0.65 eV"}}, "failed": {"barrier for electrons": "an error in a change of 1.63 eV, against a bar of 0.50 and 1.60 for predicting no change"}}, "known_limit": "Against 12 measured cases on GaN and SiC, ten of this method's conduction edges were within about 0.8 eV, as often high as low. MgO's was about 3 eV too low, and that of an oxide of Al and Ti 1.5 eV too high. So a change in the barrier for electrons between insulators was no better than predicting none.", "caveats": ["By our own rule, a cell is partly crystallised if its cations' strongest Bragg peak is over half a perfect crystal's. Glassy ones have 0.15 to 0.4 of it, and some lie between.", "The hybrid's gaps of these glasses can miss those of real films by about 2 eV either way. Silica's is 9.9 eV against a measured 8.9 (Afanas'ev and Stesmans, 2000), and MgO's barriers on GaN are 2.3 eV for holes and 0.1 for electrons, against a measured 1.2 and 2.8 (Supardan and colleagues, 2019)."], "quench_ps": 14.4, "partly_crystallised": false, "density_g_cm3": 2.237, "optical_permittivity_zz": 2.357, "gap_ev": {"r2scan": 5.199, "hse06": 6.301, "dielectric_dependent_pbe0": 8.797, "dielectric_dependent_pbe0_with_vibrations": 8.374}, "cations": {"Be": {"anions_around": 3.5, "median_bond_angstrom": 1.593}, "Si": {"anions_around": 4.0, "median_bond_angstrom": 1.63}}, "largest_force_left_ev_angstrom": 0.06, "structure_from_learned_potential": {"lattice_angstrom": [[11.692, 0.0, 0.0], [0.0, 11.692, 0.0], [0.0, 0.0, 11.692]], "sites_fractional": [["O", 0.7882, 0.9508, 0.2943], ["O", 0.2145, 0.0955, 0.7322], ["Be", 0.0713, 0.2307, 0.5432], ["O", 0.0606, 0.5286, 0.3908], ["O", 0.8039, 0.0687, 0.4795], ["O", 0.5053, 0.8074, 0.8656], ["O", 0.8672, 0.4906, 0.4813], ["Be", 0.7141, 0.1271, 0.753], ["Be", 0.776, 0.6429, 0.2221], ["O", 0.9981, 0.317, 0.4797], ["O", 0.8337, 0.0432, 0.7592], ["Be", 0.6493, 0.6275, 0.6646], ["Be", 0.3666, 0.6019, 0.913], ["O", 0.2848, 0.0938, 0.1098], ["Si", 0.6415, 0.7075, 0.0965], ["O", 0.2551, 0.4732, 0.2845], ["Si", 0.6397, 0.7728, 0.8537], ["Be", 0.5117, 0.5782, 0.7872], ["O", 0.8424, 0.2218, 0.1923], ["Be", 0.1464, 0.5868, 0.913], ["O", 0.0268, 0.1686, 0.8489], ["Si", 0.7506, 0.3722, 0.7877], ["O", 0.5839, 0.0877, 0.4124], ["O", 0.4884, 0.5514, 0.9173], ["Be", 0.409, 0.2668, 0.6085], ["O", 0.8753, 0.6105, 0.2898], ["O", 0.1163, 0.2783, 0.6627], ["O", 0.8596, 0.4404, 0.8292], ["O", 0.4047, 0.5025, 0.4629], ["Be", 0.8786, 0.3592, 0.4635], ["Si", 0.9353, 0.5908, 0.4103], ["O", 0.3706, 0.0376, 0.3113], ["O", 0.522, 0.3325, 0.5588], ["Be", 0.0877, 0.3288, 0.1006], ["O", 0.6383, 0.4839, 0.4553], ["O", 0.2619, 0.2381, 0.2958], ["Be", 0.2512, 0.2358, 0.4319], ["Si", 0.4776, 0.1005, 0.798], ["Be", 0.8817, 0.696, 0.6238], ["Be", 0.6872, 0.8819, 0.2587], ["O", 0.4435, 0.929, 0.0465], ["O", 0.7624, 0.6285, 0.6073], ["Si", 0.238, 0.8102, 0.9043], ["O", 0.4443, 0.9242, 0.4791], ["Be", 0.4533, 0.8579, 0.1655], ["Be", 0.9636, 0.1733, 0.2101], ["O", 0.982, 0.6658, 0.712], ["Be", 0.3679, 0.3165, 0.7908], ["Be", 0.1603, 0.0985, 0.1589], ["Be", 0.4497, 0.7998, 0.9891], ["O", 0.6306, 0.6523, 0.7888], ["Be", 0.2047, 0.3897, 0.6264], ["O", 0.4581, 0.2196, 0.1832], ["Si", 0.2648, 0.93, 0.2871], ["Si", 0.2749, 0.3766, 0.9605], ["Be", 0.9473, 0.8364, 0.5128], ["O", 0.0149, 0.3437, 0.9916], ["Be", 0.238, 0.0964, 0.5759], ["O", 0.6643, 0.1688, 0.6174], ["O", 0.6085, 0.0898, 0.8228], ["O", 0.4398, 0.0016, 0.7005], ["Si", 0.6737, 0.0721, 0.5207], ["O", 0.8753, 0.8466, 0.6242], ["O", 0.8683, 0.1663, 0.9801], ["O", 0.3876, 0.0839, 0.903], ["O", 0.3291, 0.1914, 0.5337], ["O", 0.7841, 0.3794, 0.0502], ["Si", 0.8768, 0.0111, 0.3765], ["Si", 0.8488, 0.9043, 0.7518], ["Be", 0.9669, 0.4316, 0.9022], ["Be", 0.7633, 0.2676, 0.2847], ["O", 0.0804, 0.3787, 0.2219], ["O", 0.2355, 0.8602, 0.3992], ["Si", 0.3381, 0.0114, 0.0101], ["Be", 0.6689, 0.3828, 0.3782], ["O", 0.7215, 0.8561, 0.7841], ["O", 0.1278, 0.7237, 0.8911], ["O", 0.4774, 0.7877, 0.6461], ["O", 0.231, 0.3373, 0.0833], ["Be", 0.9993, 0.2108, 0.9814], ["Si", 0.1418, 0.203, 0.7794], ["Be", 0.0853, 0.4095, 0.4511], ["O", 0.7744, 0.3053, 0.4085], ["O", 0.7862, 0.236, 0.791], ["O", 0.6434, 0.3256, 0.2596], ["O", 0.9476, 0.8577, 0.8342], ["Si", 0.5045, 0.9141, 0.6109], ["Be", 0.2964, 0.5299, 0.7019], ["Be", 0.0587, 0.5598, 0.7318], ["Si", 0.5174, 0.4721, 0.53], ["O", 0.2568, 0.5169, 0.9437], ["O", 0.944, 0.7047, 0.4885], ["O", 0.4046, 0.3521, 0.9162], ["Si", 0.4926, 0.9953, 0.3641], ["Be", 0.0104, 0.7481, 0.8117], ["O", 0.2543, 0.9629, 0.5894], ["O", 0.7307, 0.3916, 0.6431], ["Be", 0.7546, 0.5054, 0.5556], ["O", 0.7109, 0.762, 0.2071], ["Be", 0.3045, 0.8973, 0.4964], ["O", 0.2208, 0.2915, 0.8573], ["O", 0.3692, 0.6258, 0.7655], ["Be", 0.6419, 0.2984, 0.6062], ["Si", 0.7865, 0.2431, 0.0608], ["O", 0.6953, 0.7549, 0.9798], ["O", 0.1532, 0.0126, 0.2646], ["O", 0.51, 0.7434, 0.1045], ["O", 0.9654, 0.105, 0.3218], ["O", 0.2104, 0.375, 0.4808], ["Be", 0.1247, 0.4853, 0.2791], ["O", 0.5523, 0.9118, 0.269], ["Be", 0.8827, 0.1497, 0.8385], ["O", 0.1344, 0.1313, 0.4813], ["O", 0.5624, 0.4009, 0.0699], ["Be", 0.2802, 0.971, 0.7163], ["Be", 0.5259, 0.4231, 0.9342], ["O", 0.2269, 0.9317, 0.9718], ["O", 0.2905, 0.8474, 0.7797], ["O", 0.1677, 0.5173, 0.6651], ["Be", 0.2984, 0.4586, 0.4065], ["Si", 0.5684, 0.2828, 0.1443], ["O", 0.5434, 0.5455, 0.6446], ["O", 0.6341, 0.9529, 0.5816], ["O", 0.4365, 0.2181, 0.7351], ["O", 0.6566, 0.1957, 0.078], ["O", 0.3335, 0.3943, 0.6836], ["O", 0.6278, 0.3937, 0.8452], ["O", 0.0587, 0.173, 0.1156], ["O", 0.3331, 0.7294, 0.9663], ["O", 0.9817, 0.9366, 0.433], ["Be", 0.6851, 0.4573, 0.0726], ["O", 0.0541, 0.5202, 0.8596], ["Be", 0.078, 0.0463, 0.3837], ["Be", 0.4053, 0.7632, 0.756], ["Be", 0.3496, 0.1635, 0.2239], ["O", 0.6961, 0.5805, 0.1263], ["Be", 0.2273, 0.351, 0.2264], ["O", 0.326, 0.8493, 0.1997]]}, "structure_after_r2scan": {"lattice_angstrom": [[11.636, -0.125, -0.002], [-0.125, 11.502, -0.098], [-0.002, -0.098, 11.829]], "sites_fractional": [["O", 0.7824, 0.9625, 0.2917], ["O", 0.2108, 0.091, 0.7318], ["Be", 0.0687, 0.2274, 0.5447], ["O", 0.0575, 0.5255, 0.3903], ["O", 0.8059, 0.0707, 0.4819], ["O", 0.5091, 0.8121, 0.8657], ["O", 0.8661, 0.4905, 0.484], ["Be", 0.7147, 0.1285, 0.7515], ["Be", 0.7759, 0.6459, 0.2205], ["O", 0.9949, 0.3152, 0.4862], ["O", 0.8356, 0.0469, 0.7556], ["Be", 0.6501, 0.631, 0.6671], ["Be", 0.3685, 0.6027, 0.9142], ["O", 0.2848, 0.0952, 0.1107], ["Si", 0.6442, 0.7108, 0.0939], ["O", 0.2534, 0.473, 0.2886], ["Si", 0.6434, 0.7766, 0.8552], ["Be", 0.5154, 0.5759, 0.7921], ["O", 0.8437, 0.2237, 0.1911], ["Be", 0.1475, 0.5843, 0.9096], ["O", 0.0244, 0.1684, 0.8488], ["Si", 0.7494, 0.3773, 0.7903], ["O", 0.583, 0.0881, 0.4156], ["O", 0.4906, 0.5545, 0.9216], ["Be", 0.4082, 0.2652, 0.6108], ["O", 0.87, 0.6084, 0.2923], ["O", 0.116, 0.2753, 0.6633], ["O", 0.8564, 0.4494, 0.837], ["O", 0.4049, 0.5021, 0.4656], ["Be", 0.8756, 0.3564, 0.4683], ["Si", 0.9333, 0.5899, 0.4098], ["O", 0.3683, 0.0359, 0.3135], ["O", 0.5216, 0.3309, 0.5604], ["Be", 0.0892, 0.3288, 0.0995], ["O", 0.639, 0.484, 0.458], ["O", 0.2618, 0.2376, 0.2987], ["Be", 0.2498, 0.2333, 0.4334], ["Si", 0.4782, 0.0995, 0.7968], ["Be", 0.8857, 0.698, 0.6228], ["Be", 0.6838, 0.8862, 0.2576], ["O", 0.444, 0.9326, 0.0496], ["O", 0.7627, 0.6338, 0.608], ["Si", 0.2389, 0.8105, 0.9033], ["O", 0.4413, 0.9194, 0.4781], ["Be", 0.4512, 0.8569, 0.1652], ["Be", 0.9667, 0.1802, 0.2105], ["O", 0.9846, 0.6649, 0.7098], ["Be", 0.3667, 0.3151, 0.7924], ["Be", 0.1579, 0.0933, 0.1553], ["Be", 0.4531, 0.8038, 0.9877], ["O", 0.6338, 0.6524, 0.7918], ["Be", 0.2051, 0.3878, 0.6262], ["O", 0.4589, 0.2192, 0.187], ["Si", 0.2616, 0.9255, 0.2855], ["Si", 0.2744, 0.3757, 0.9621], ["Be", 0.9481, 0.8398, 0.51], ["O", 0.0159, 0.3448, 0.9925], ["Be", 0.2361, 0.092, 0.5734], ["O", 0.6649, 0.1691, 0.6191], ["O", 0.6096, 0.0898, 0.8217], ["O", 0.4402, 0.0008, 0.6969], ["Si", 0.6744, 0.0719, 0.521], ["O", 0.8815, 0.8503, 0.6231], ["O", 0.8658, 0.1635, 0.9789], ["O", 0.3892, 0.0831, 0.9023], ["O", 0.3285, 0.1886, 0.5339], ["O", 0.7854, 0.3788, 0.0489], ["Si", 0.8754, 0.0167, 0.3749], ["Si", 0.8539, 0.907, 0.7496], ["Be", 0.9673, 0.4312, 0.9022], ["Be", 0.7636, 0.2681, 0.2831], ["O", 0.0781, 0.3725, 0.2225], ["O", 0.2299, 0.8562, 0.3958], ["Si", 0.3398, 0.0141, 0.0109], ["Be", 0.6706, 0.3839, 0.378], ["O", 0.7263, 0.8566, 0.7821], ["O", 0.1274, 0.7219, 0.8894], ["O", 0.4771, 0.7835, 0.6457], ["O", 0.2322, 0.3379, 0.0847], ["Be", 0.9982, 0.2085, 0.9816], ["Si", 0.1397, 0.2003, 0.7785], ["Be", 0.0832, 0.4092, 0.4549], ["O", 0.7725, 0.3025, 0.4073], ["O", 0.7865, 0.2404, 0.7926], ["O", 0.6466, 0.3305, 0.2573], ["O", 0.9532, 0.8622, 0.8308], ["Si", 0.5033, 0.9112, 0.6079], ["Be", 0.2992, 0.5288, 0.702], ["Be", 0.0614, 0.5587, 0.728], ["Si", 0.5176, 0.4718, 0.5315], ["O", 0.2567, 0.5172, 0.9454], ["O", 0.9462, 0.706, 0.4878], ["O", 0.404, 0.3514, 0.9176], ["Si", 0.49, 0.9935, 0.3659], ["Be", 0.0129, 0.7493, 0.8092], ["O", 0.2511, 0.9568, 0.5876], ["O", 0.7317, 0.3949, 0.6466], ["Be", 0.7539, 0.5078, 0.5579], ["O", 0.7124, 0.7661, 0.2061], ["Be", 0.2999, 0.8904, 0.4938], ["O", 0.2207, 0.2893, 0.8575], ["O", 0.3723, 0.6237, 0.7694], ["Be", 0.6409, 0.2997, 0.6094], ["Si", 0.7866, 0.2412, 0.0615], ["O", 0.6988, 0.7622, 0.9802], ["O", 0.1509, 0.0089, 0.2613], ["O", 0.5121, 0.7452, 0.1009], ["O", 0.9671, 0.1113, 0.3214], ["O", 0.2085, 0.3735, 0.4823], ["Be", 0.1229, 0.4823, 0.2814], ["O", 0.5489, 0.9109, 0.2695], ["Be", 0.8812, 0.1523, 0.8382], ["O", 0.1333, 0.1288, 0.4805], ["O", 0.5633, 0.3998, 0.0689], ["Be", 0.2753, 0.9672, 0.7135], ["Be", 0.5256, 0.4239, 0.9358], ["O", 0.2265, 0.9326, 0.9723], ["O", 0.291, 0.8467, 0.78], ["O", 0.171, 0.5188, 0.6617], ["Be", 0.2967, 0.4591, 0.409], ["Si", 0.5693, 0.2829, 0.1447], ["O", 0.544, 0.5462, 0.6458], ["O", 0.6342, 0.9494, 0.5776], ["O", 0.4366, 0.2176, 0.7358], ["O", 0.6555, 0.1924, 0.0797], ["O", 0.3332, 0.3919, 0.6852], ["O", 0.6243, 0.3959, 0.8443], ["O", 0.0576, 0.1688, 0.1124], ["O", 0.3346, 0.7322, 0.9646], ["O", 0.9782, 0.9377, 0.4265], ["Be", 0.6876, 0.4573, 0.0704], ["O", 0.0585, 0.5135, 0.8517], ["Be", 0.0774, 0.0463, 0.3792], ["Be", 0.4074, 0.7627, 0.7566], ["Be", 0.3486, 0.163, 0.2266], ["O", 0.6992, 0.5833, 0.1211], ["Be", 0.2271, 0.3491, 0.2291], ["O", 0.3233, 0.8443, 0.1983]]}, "run_times": ["r²SCAN and HSE06 on the channel's crystal in our DFT code (4 atoms): 11 s on 16 vCPUs (Intel Xeon).", "melt, quench and vibrations of the glass with PET-MAD, 6 runs (138 atoms): 3,272 to 3,628 s each on 4 vCPUs (AMD EPYC).", "r²SCAN relaxation of the glass in our DFT code, 6 runs (138 atoms): 117 to 315 s each on 16 vCPUs (AMD EPYC).", "levels of the glass in our DFT code, once with HSE06 and twice with dielectric-dependent PBE0, 6 runs (138 atoms): 166 to 280 s each on 16 vCPUs (AMD EPYC, Intel Xeon).", "melt and quench of the insulator on the channel with PET-MAD, 10 runs (315 atoms): 1,705 to 2,707 s each on 16 vCPUs (AMD EPYC).", "r²SCAN relaxation of the stack in our DFT code, 10 runs (405 atoms): 248 to 1,138 s each on 16 vCPUs (AMD EPYC, Intel Xeon)."]}